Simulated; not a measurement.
{"formula": "As3P", "space_group": "Pmm2", "property": "orbital make-up of the electronic states", "method": {"name": "r²SCAN, with Löwdin's projections of the states", "program": "our DFT code", "known_error": "In our tests on 61 crystals, our DFT code and VASP agreed within 0.05 eV on a centre and 1 point on a share nine times in ten, but another choice of orbitals often changes a share by 10 to 60% of itself, and typically moves a centre by 0.1 eV, or by 0.3 for an early metal's d and 0.7 for a metal's p."}, "notes": ["Our DFT code projects the states on free atoms' orbitals, made orthogonal by Löwdin's method, and our own script averages over energy, so counts and shares are approximate.", "A shell's centre is the mean energy of the middle 80% of its filled states, over all its element's atoms, and its marks are the means around their 10% and 90% points. Its count includes its share of the bonds, so a formally empty shell has one too.", "Energies are from the Fermi level, and states are counted down to −17 eV. A shell may have gaps between its marks, so its centre is a mean and needn't be a level. Weight in a distant band can pull a mark far out, and the centre too.", "Densities of states are of both spins, and are converged to about 5%, except beside narrow peaks and in dips. Those at the Fermi level are averaged over about 0.1 eV, so beside a steep edge they take in its tail.", "The rest of the states lies in shells that aren't named, such as most elements' outer s, or in no orbital, as between the atoms."], "values": {"filled_shells": {"As 4s": {"electrons_per_atom": 1.8, "centre_eV": -11.17, "lower_mark_eV": -14.4, "upper_mark_eV": -4.3}, "As 4p": {"electrons_per_atom": 3.2, "centre_eV": -4.31, "lower_mark_eV": -10.2, "upper_mark_eV": -1.5}, "P 3p": {"electrons_per_atom": 3.3, "centre_eV": -4.13, "lower_mark_eV": -9.7, "upper_mark_eV": -1.4}}, "states_at_the_fermi_level_per_eV_per_atom": 0.063, "mean_states_per_eV_per_atom_in_ranges_from_the_fermi_level": {"−1.5 to 0 eV": 0.27, "−0.3 to 0 eV": 0.064, "0 to 0.3 eV": 0.047, "0 to 1.5 eV": 0.32}, "shares_at_the_fermi_level_percent": {"As 4p": 59, "P 3p": 18, "As 4s": 14, "the rest": 8}, "states_at_the_fermi_level_per_eV_per_atom_of_its_element": {"As 4s": 0.012, "As 4p": 0.05, "P 3p": 0.045}}, "structure": {"cell": {"a": 3.592, "b": 5.419, "c": 4.285}, "sites": [["As", "1a", 0, 0, 0], ["As", "1b", 0, 0.5, 0.1323], ["As", "1c", 0.5, 0, 0.611], ["P", "1d", 0.5, 0.5, 0.4958]], "relaxed_in": "r²SCAN", "starting_structure": "a calculated one from the Alexandria database"}, "ground_state": {"method": "r²SCAN", "program": "our DFT code", "energy_above_hull_meV_per_atom": 82, "magnetic_order": "none"}, "notes_on_the_results": {"notes": ["Within 1.5 eV of the Fermi level the density of states, per eV and atom and averaged over about 0.1 eV, is highest (0.70) at the upper end of that range. Within 1.5 eV of the Fermi level it is lowest (0.041) at +0.05 eV."]}, "run_times": {"this_property": ["Our DFT code, r²SCAN single point with density of states (4 atoms, 560 k-points, 3,240-point k-mesh for the density of states): 32 s on 4 vCPUs (AMD EPYC)."]}}